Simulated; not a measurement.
{"formula": "Ag3NiF7", "space_group": "C2/m", "property": "effective masses", "method": {"name": "r²SCAN+U without spin–orbit coupling or phonons, as the bare bands' conductivity masses, averaged over each edge's carriers at 300 K", "program": "The DFT code and BoltzTraP2 26.3.1", "known_error": "Our tests don't cover masses that fail their checks, or that are from a gap under 0.1 eV."}, "notes": ["Values are capped at 50 mₑ. A heavier mass is only rough, and the interpolation's noise can make it far too light.", "The magnetic cell is 4 times as large as the crystal's primitive cell. That folds the bands, so the next band can be the same one, brought from another wavevector.", "These masses can depend strongly on the U, and with the same U two codes differed by a quarter in one of our tests. Real carriers in such a crystal may hop as small polarons, which are left out.", "The remaining notes are on the crystal's structure and ground state.", "r²SCAN+U can choose the wrong magnetic order, or give one to a crystal that really has none."], "caution": "Some of these results are doubtful; see the notes after them.", "structure": {"cell": {"a": 7.875, "b": 6.911, "c": 6.232, "beta": 119.62}, "sites": [["Ag", "2a", 0, 0, 0], ["Ag", "4h", 0, 0.3045, 0.5], ["Ni", "2b", 0, 0.5, 0], ["F", "2c", 0, 0, 0.5], ["F", "4i", 0.2868, 0, 0.0803], ["F", "8j", 0.1112, 0.2891, 0.2467]], "relaxed_in": "r²SCAN+U (U = 2.4 eV on Ni)", "starting_structure": "a calculated one from the Alexandria database"}, "values": {"electron_mass_mₑ": null, "hole_mass_mₑ": null}, "ground_state": {"method": "r²SCAN+U", "program": "dft", "energy_above_hull_meV_per_atom": 56, "magnetic_order": "antiferromagnetic"}, "notes_on_the_results": {"notes": ["Carrier masses, by BoltzTraP2 on the DFT code's bands in r²SCAN+U without spin–orbit coupling, whose gap is 0.05 eV. They are averaged over the carriers in all of a band edge's valleys at 300 K, with one relaxation time. The figures in these notes are only a guide, and aren't given as values.", "Electrons: 1.02 mₑ at 2° from a, 16.4 at 2° from the normal to the ab plane and 51 along b, with a harmonic mean of 2.83. Their density-of-states mass, with all bands and valleys, is 6.21 mₑ. At the edge's own wavevector, the next band of its spin lies 0.05 eV higher. Among the states within 0.1 eV of the edge, that vertical distance falls to zero.", "Holes: 0.26 mₑ along b, 8.04 at 9° from [10−1] and 28.1 at 6° from [101], with a harmonic mean of 0.74. Their density-of-states mass, with all bands and valleys, is 4.28 mₑ. At the edge's own wavevector, the next band of its spin lies 0.01 eV lower. Among the states within 0.1 eV of the edge, that vertical distance falls to zero.", "With a gap under 0.1 eV the masses are unsure, since a slight error in the levels could close it, or change a light mass greatly.", "A check of the slopes at some points suggests that the interpolation makes the electrons about 13% too heavy.", "The remaining notes are on the crystal's structure and ground state.", "The crystal has moments on Ag, which has no U, and in our tests on such compounds so narrow a gap in r²SCAN+U was typically a seventh of HSE06's."]}, "run_times": {"this_property": ["r²SCAN+U single point with band energies, 12 runs (44 atoms, 168 k-points, spin-polarised): from 1.7 min (bands at 2 k-points) to 4.3 min (bands at 160 k-points) on 16 vCPUs (AMD EPYC), summing to 38 min.", "BoltzTraP2, band interpolation and Boltzmann transport (44 atoms, 14 bands, 764 irreducible k-points): 22 s on 4 vCPUs (Intel Xeon).", "Together these used 10 vCPU-hours."]}}